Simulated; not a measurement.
{"formula": "V3O7", "space_group": "C2/c", "property": "band gap and magnetic moments under pressure", "method": {"name": "r²SCAN+U (U = 1 eV on V), from cells of slightly less and more volume with the shape and atoms relaxed, at 0 K", "program": "dft", "known_error": "In our tests of r²SCAN on nine mostly stiff crystals without moments, the gap's dE/d ln V was on average 1.0 eV from the measured one and its dE/dP 7 meV per GPa, though a soft crystal's error per GPa can be many times that, and those tests say nothing of a magnet's slopes."}, "notes": ["The remaining notes are on the crystal's structure and ground state.", "r²SCAN+U can choose the wrong magnetic order, or give one to a crystal that really has none.", "A U can give moments to a compound with one d electron that really has none, as it does the metal SrVO₃, and VO₂, whose ions really pair."], "caution": "The crystal's structure or ground state is in some doubt; see the notes after the results.", "values": {"gap_slope_with_pressure_meV_per_GPa": -15.9, "gap_slope_with_log_volume_eV": 1.17, "least_direct_gap_slope_with_log_volume_eV": 1.01, "log_moment_slope_with_log_volume": 0.16, "hydrostatic_bulk_modulus_GPa": 73.5}, "structure": {"cell": {"a": 22.075, "b": 3.654, "c": 18.294, "beta": 95.71}, "sites": [["V", "4e", 0, 0.1915, 0.25], ["V", "8f", 0.0315, 0.2514, 0.4445], ["V", "8f", 0.1614, 0.2544, 0.2542], ["V", "8f", 0.1702, 0.2454, 0.6241], ["V", "8f", 0.195, 0.186, 0.4404], ["O", "4e", 0, 0.7455, 0.25], ["O", "8f", 0.0026, 0.2481, 0.1405], ["O", "8f", 0.0238, 0.2501, 0.9744], ["O", "8f", 0.0891, 0.251, 0.2668], ["O", "8f", 0.1019, 0.2442, 0.5906], ["O", "8f", 0.1058, 0.2461, 0.4362], ["O", "8f", 0.1722, 0.2467, 0.7311], ["O", "8f", 0.183, 0.2536, 0.1529], ["O", "8f", 0.1929, 0.2603, 0.9396], ["O", "8f", 0.204, 0.2517, 0.3349], ["O", "8f", 0.2137, 0.2528, 0.5483]], "relaxed_in": "r²SCAN+U (U = 1 eV on V)", "starting_structure": "a calculated one from the Materials Project"}, "ground_state": {"method": "r²SCAN+U", "program": "dft", "energy_above_hull_meV_per_atom": 0, "band_gap_eV": 0.84, "magnetic_order": "ferromagnetic", "kind_of_order_is_decided_in_this_method": false}, "notes_on_the_results": {"notes": ["With 2% less and more volume (steps of 0.02 in ln V), and the shape and atoms relaxed, in the same magnetic order, the pressure changes by +1.49 and −1.45 GPa, which is a bulk modulus of 73.5 GPa. Each 1% of volume changes a by 0.47%, b by 0.14% and c by 0.35%, and the angles too.", "The r²SCAN+U gap changes by −21 meV when squeezed and by +26 meV when stretched, so dE/d ln V is 1.17 eV and dE/dP is −15.9 meV per GPa.", "The least direct gap changes by −18 meV when squeezed and by +22 meV when stretched, so its dE/d ln V is 1.01 eV and its dE/dP is −13.7 meV per GPa.", "The integral of the spin density's size, which is 0.14 μB per atom, changes by −0.30% when squeezed and by +0.35% when stretched, so d ln m/d ln V is 0.16. The net moment doesn't change.", "The remaining notes are on the crystal's structure and ground state.", "The magnetic order is undecided, since the lowest states are too close to rank with confidence.", "The gap depends on the order: in r²SCAN+U and on the same k-points, another state, with opposed spins and no net moment, has a gap that is 0.07 eV wider."]}, "run_times": {"this_property": ["r²SCAN+U relaxation in a fixed cell, 7 runs (60 atoms, 80 k-points, spin-polarised): from 2.1 min (2 steps) to 6.3 min (7 steps) on 16 vCPUs (AMD EPYC), summing to 33 min.", "r²SCAN+U single point with band energies, 3 runs (60 atoms, 80 k-points, bands at 27 k-points, spin-polarised): 1.7 to 1.9 min each on 16 vCPUs (AMD EPYC), summing to 5.3 min.", "Together these used 10 vCPU-hours."]}}